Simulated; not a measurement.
{"material": "amorphous Si₆₆C₃₄ at 2.531 g/cm³", "nominal_atomic_percent": {"C": 34.0, "Si": 66.0}, "how_its_cells_were_made": "Learned potentials (NEPs) cooled 6 melts of about 100 atoms (starting temperature 3100 to 3700 K) at 7.1 to 110 K/ps, at the stated density. Of several coolings of each, the amorphous one of lowest energy was annealed by the learned potential PET-MAD. The amorphous ones were 1 from NEP89 and 5 from the NEP fitted to PBEsol. VASP, in r²SCAN+rVV10 without spin, then relaxed each glass's atoms at 0 K. Springs hindered gas molecules from forming while it was hot. The density is an input. So fast a quench leaves far more dangling bonds than a real film has, and the composition may really crystallise or unmix.", "cell": "Number 3 of 6. One cell's values scatter about the glass's.", "atoms_in_the_cell": {"C": 34, "Si": 66}, "structure": {"method": "A learned potential's quench, last relaxed in r²SCAN+rVV10 by our DFT code.", "cubic_cell_side_angstrom": 11.406, "positions_angstrom": {"C": [[2.98, 2.35, 3.53], [4.4, 4.11, 5.24], [0.3, 1.53, 7.52], [5.87, 6.66, 6.27], [2.67, 11.06, 11.22], [0.36, 3.81, 9.45], [0.07, 9.49, 0.2], [7.3, 8.81, 8.08], [7.63, 4.48, 4.43], [10.57, 3.87, 5.94], [9.52, 6.57, 0.37], [9.35, 11.24, 8.56], [10.04, 8.07, 9.04], [0.53, 6.2, 7.28], [7.87, 8.79, 4.87], [10.15, 5.78, 3.43], [0.74, 5.15, 1.33], [2.16, 3.85, 7.26], [0.95, 10.24, 8.75], [2.92, 1.69, 8.91], [6.73, 4.23, 7.19], [0.84, 0.17, 2.26], [1.55, 5.02, 4.41], [4.04, 9.83, 8.48], [1.96, 2.57, 0.76], [3.06, 4.87, 10.53], [8.92, 6.36, 6.65], [8.98, 3.3, 8.34], [11.23, 0.94, 10.72], [2.7, 7.81, 0.91], [3.6, 5.03, 2.18], [11.22, 2.9, 3.0], [10.43, 9.04, 6.56], [0.96, 7.0, 10.21]], "Si": [[4.88, 4.29, 10.7], [10.84, 10.58, 3.19], [7.89, 2.59, 4.71], [2.22, 6.95, 6.71], [6.33, 0.94, 8.69], [9.78, 9.09, 4.82], [1.78, 6.92, 4.3], [4.44, 8.58, 9.95], [0.82, 4.69, 6.13], [2.24, 1.99, 7.19], [3.07, 9.07, 6.99], [7.48, 7.62, 6.46], [9.31, 5.21, 5.13], [10.74, 3.12, 7.83], [3.14, 4.22, 3.81], [1.0, 8.47, 1.54], [8.33, 3.03, 10.06], [0.28, 2.74, 11.08], [2.77, 6.84, 10.62], [9.86, 9.9, 1.11], [7.24, 7.82, 3.12], [3.42, 1.35, 0.36], [3.59, 9.54, 0.58], [10.44, 7.32, 7.27], [11.03, 0.62, 5.99], [1.74, 10.08, 3.13], [11.0, 7.5, 3.47], [4.57, 2.04, 9.8], [4.53, 1.85, 2.46], [5.89, 10.17, 7.72], [4.99, 8.28, 3.34], [0.21, 8.74, 9.86], [3.36, 6.9, 2.43], [4.67, 7.93, 5.6], [8.28, 5.05, 7.99], [0.7, 9.98, 6.83], [6.0, 1.1, 4.3], [8.33, 8.12, 0.76], [7.15, 5.33, 2.78], [2.35, 4.41, 0.86], [8.23, 0.55, 9.92], [9.46, 6.43, 9.83], [9.2, 5.26, 1.76], [1.4, 1.94, 2.53], [2.66, 11.1, 9.33], [6.97, 10.5, 5.49], [6.16, 4.83, 5.53], [7.58, 2.55, 7.2], [6.81, 8.04, 9.9], [2.18, 3.65, 9.16], [3.9, 2.14, 5.21], [8.79, 0.37, 6.78], [4.09, 10.36, 2.79], [6.64, 5.67, 9.86], [11.18, 0.33, 8.94], [9.13, 9.42, 8.16], [10.12, 3.02, 1.4], [0.05, 6.54, 0.47], [0.2, 5.66, 9.13], [5.25, 4.2, 1.71], [10.38, 2.45, 4.63], [0.26, 4.72, 3.06], [0.88, 11.18, 0.38], [3.55, 4.93, 6.75], [9.59, 0.79, 0.38], [5.5, 5.53, 7.86]]}}, "density": {"method": "It's an input.", "g_per_cm3": 2.53}, "pressure": {"method": "The static pressure at that density, in r²SCAN+rVV10 by our DFT code.", "known_error": "It was within 1.5 GPa of VASP's in 19 films. It depends on the quench, and isn't a prediction of a deposited film's stress.", "gpa": -6.3}, "thermal_conductivity": {"method": "Calculated by the harmonic theory of Allen and Feldman, in r²SCAN+rVV10 without spin, by our plane-wave PAW DFT code. That relaxed the cell's atoms again at its volume, to 0.003 eV/Å, and found its force constants by perturbation theory, at 500 eV and the k-point (¼, ¼, ¼). They were interpolated to 4×4×4 wavevectors. The long-ranged forces of the Born charges are left out in this cell, where the filled and empty levels at that k-point, which may be a defect's, lie within 0.5 eV, and the levels there are smeared by 0.05 eV. A mode's diffusivity sums its couplings to the others by the heat flux, and we gave that sum's delta function a Gaussian's standard deviation of 1.3 meV, which is four spacings of the lower half of the modes. The modes have Bose–Einstein statistics, and the structure is frozen at every temperature. Anharmonicity, the long free paths of sound waves, any electrons' heat and a film's interfaces are left out.", "known_error": "It failed its check, and can read far too low. For 17 films of silicon nitride, silicon and carbon at room temperature, it gave a median 0.7 of the measured value, and 0.4 to 1.0 for eight in ten. It told them apart no better than one constant does. Hydrogenated silicon came out at a third of the measured value, and a bulk diamond-like carbon at under a tenth. Three carbon films read 0.8 to 1.5 at room temperature, and 0.4 to 0.9 at 100 K.", "cautions": ["Some of these results are doubtful; see the notes after them."], "at_300_k_w_per_m_k": 0.807, "along_x_y_and_z_at_300_k_w_per_m_k": [0.812, 0.847, 0.762], "by_temperature_w_per_m_k": {"100 K": 0.386, "150 K": 0.57, "200 K": 0.686, "250 K": 0.759, "300 K": 0.807, "400 K": 0.863, "500 K": 0.892, "600 K": 0.909}, "notes_on_the_results": {"cautions": ["In this cell, halving or doubling the Gaussian changes the value at 100 K by 12%."]}}, "run_times": ["r²SCAN+rVV10 relaxation, perturbation theory and Allen–Feldman sums in our DFT code (100 atoms): 503 s on 16 vCPUs (AMD EPYC)."]}